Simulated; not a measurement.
{"formula": "PuNb2O8", "space_group": "C2/m", "property": "band gap", "method": {"name": "HSE06, without phonons or spin–orbit coupling", "program": "dft", "known_error": "We have no test on such magnets, and in our tests on four magnetic dioxides of actinides HSE06 missed the measured gap by 0.3 eV on average."}, "notes": ["The least direct gap is taken within one spin.", "Spin–orbit coupling, which is left out, splits a partly filled f shell, and may change this gap markedly.", "Coordinates of k are in the reciprocal axes of the conventional cell.", "The remaining notes are on the crystal's structure and ground state.", "A partly filled 5f shell has several states in r²SCAN, and a calculation can end in one that is up to 0.1 eV per atom above the lowest, with another gap and another ranking of the magnetic orders.", "r²SCAN puts the filled 5f levels of plutonium too high and the empty ones too low, so the real gap may be much wider than r²SCAN's, as it was by 1.5 to 2 eV in our tests of three dioxides.", "r²SCAN can choose the wrong magnetic order, or give one to a crystal that really has none."], "caution": "The crystal's structure or ground state is in some doubt; see the notes after the results.", "structure": {"cell": {"a": 9.281, "b": 5.816, "c": 5.227, "beta": 102.67}, "sites": [["Pu", "2a", 0, 0, 0], ["Nb", "4i", 0.3304, 0, 0.504], ["O", "4i", 0.109, 0, 0.7656], ["O", "4i", 0.4463, 0, 0.2628], ["O", "8j", 0.1692, 0.2153, 0.2915]], "relaxed_in": "r²SCAN", "starting_structure": "a calculated one from the Alexandria database"}, "values": {"band_gap_eV": 3.21, "gap_type": "indirect, but nearly direct", "valence_top_at": "Γ", "conduction_bottom_at": "zone-boundary point k = (1, 0, 0)", "least_direct_gap_eV": 3.23, "least_direct_gap_at": "Γ", "band_gap_with_spin_orbit_eV": null}, "ground_state": {"method": "r²SCAN", "program": "dft", "energy_above_hull_meV_per_atom": 23, "band_gap_eV": 1.57, "band_gap_with_spin_orbit_eV": 1.38, "magnetic_order": "ferromagnetic", "kind_of_order_is_decided_in_this_method": false}, "notes_on_the_results": {"notes": ["Both edges belong to the majority spin.", "HSE06 with spin–orbit coupling isn't set up here for magnets. The change that the coupling makes in r²SCAN would leave a gap of 3.03 eV, but what it does to this partly filled shell there needn't hold in HSE06.", "The remaining notes are on the crystal's structure and ground state.", "The ground state's moments on plutonium are the spins alone, without the orbital moments that spin–orbit coupling brings. The real moments on plutonium, and their order, may be quite different, or they may vanish.", "The magnetic order is undecided, since the lowest states are too close to rank with confidence.", "The gap depends on the order: in r²SCAN and on the same k-points, another state, with opposed spins and no net moment, has a gap that is 0.05 eV wider."]}, "run_times": {"this_property": ["HSE06 single point with band energies, 2 runs (11 atoms, 50 k-points, bands at 5 k-points, spin-polarised): 2.1 to 2.9 min each on 16 vCPUs (Intel Xeon).", "PBEsol+U single point, 2 runs (11 atoms, 3×3×3 k-mesh, spin-polarised): 8 to 15 s each on 4 vCPUs (Intel Xeon).", "PBEsol+U search for the lowest filling of the orbitals (11 atoms, 3×3×3 k-mesh, spin-polarised, light settings): 50 s on 4 vCPUs (Intel Xeon).", "Together these used 85 vCPU-minutes."]}}